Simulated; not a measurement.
{"formula": "HfTiRhIr", "space_group": "F-43m", "property": "optical response and colour of a metal", "method": {"name": "r²SCAN", "program": "dft", "known_error": "In our tests on 21 metals, its reflectance near 633 nm missed the measured one by 4 percentage points in the median, but by 19 to 28 in copper, TiN and AuAl₂, and in an earlier test by 38 in VN."}, "notes": ["The spectrum is that of independent particles, without local fields or spin–orbit coupling. The free electrons' damping isn't calculated, but taken as 0.1 eV. The transitions between bands are smeared by 0.1 eV, and their lifetimes, which would smooth peaks and dips, are left out.", "A reflectance is a flat surface's at normal incidence, and the colour is that of its mirror reflection in daylight. They and ε are means over polarisations. The film is free-standing and has that mean ε, and the sunlight is AM1.5G. The sphere is far smaller than the wavelength, and a value for a range is a mean over photon energy. The dip is the lowest clear local minimum from 390 to 750 nm, and its place is only rough.", "The lowest plasmon is taken as the first energy at which ε₁ rises through zero with an ε₂ under 2, or under 5 if that zero is sharp. The strongest peak of energy loss can lie far higher. Over 8 eV ε₁ often grazes zero, so the plasmon can be many eV wide, and another zero could have counted. Its energy hasn't been tested against measurement."], "values": {"unscreened_plasma_energy_of_free_electrons_eV": 5.72, "lowest_plasmon_eV": 13.14, "interband_onset_eV": null, "reflectance_percent": {"450 nm": 40, "550 nm": 33, "633 nm": 40, "650 nm": 42}, "permittivity_at_633_nm": {"ε1": 0.14, "ε2": 8.9}, "dip_in_reflectance": {"wavelength_nm": 570, "reflectance_percent": 33}, "interband_ε2": {"0.5 eV": 77, "0.75 eV": 45, "1 eV": 22, "1.25 eV": 16, "1.5 eV": 12, "2 eV": 8.3, "3 eV": 14, "5 eV": 13}, "colour_CIELAB": {"L*": 66, "a*": 5, "b*": -6, "C*": 8}, "sunlight_absorbed_by_an_opaque_piece_percent": 42, "daylight_through_a_10_nm_film_percent": 43, "absorption_of_a_small_sphere_in_water_um2_per_um3": {"400 to 700 nm": 14, "700 to 1350 nm": 7.5}, "mean_interband_ε2_from_800_to_2500_nm": 30}, "structure": {"cell": {"a": 6.366}, "sites": [["Hf", "4a", 0, 0, 0], ["Ti", "4b", 0.5, 0.5, 0.5], ["Rh", "4c", 0.25, 0.25, 0.25], ["Ir", "4d", 0.75, 0.75, 0.75]], "relaxed_in": "r²SCAN", "starting_structure": "a calculated one from the Alexandria database"}, "ground_state": {"method": "r²SCAN", "program": "dft", "energy_above_hull_meV_per_atom": 94, "magnetic_order": "none"}, "notes_on_the_results": {"notes": ["The mean ε₁ first rises through zero at 1.95 eV, but with an ε₂ of 8.9 that is too damped to count as a plasmon. The lowest zero that is sharp, or has little loss, is the plasmon at 13.14 eV.", "Up to 8 eV, the mean ε₂ of the transitions between bands has a local peak of 21 at 3.6 eV. It is already over 1 at 0.3 eV, the lowest energy that is looked at, so no onset is given. A clear window, in which it stays under 1 just above the plasmon, is looked for only where the plasmon lies under 5 eV.", "Between 0.5 and 5 eV, a small sphere of it in water absorbs with its most prominent peak at 1.85 eV, where its cross-section for each volume is 21 μm² per μm³ and ε is −1.7 + 9.2i. By 5 eV that cross-section has risen further, to 39. The sphere's plasmon needs ε₁ near −3.5 and a small ε₂."]}, "run_times": {"this_property": ["r²SCAN single point with independent-particle optics (4 atoms, 1,024 k-points, 79 bands, k·p interpolation between the k-points): 30 s on 4 vCPUs (AMD EPYC)."]}}